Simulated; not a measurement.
{"formula": "CsLa2CuSe4", "space_group": "Cmcm", "property": "orbital make-up of the electronic states", "method": {"name": "r²SCAN+rVV10, with Löwdin's projections of the states", "program": "our DFT code", "known_error": "In our tests on 61 crystals, our DFT code and VASP agreed within 0.05 eV on a centre and 1 point on a share nine times in ten, but another choice of orbitals often changes a share by 10 to 60% of itself, and typically moves a centre by 0.1 eV, or by 0.3 for an early metal's d and 0.7 for a metal's p."}, "notes": ["Our DFT code projects the states on free atoms' orbitals, made orthogonal by Löwdin's method, and our own script averages over energy, so counts and shares are approximate.", "A shell's centre is the mean energy of the middle 80% of its filled states, over all its element's atoms, and its marks are the means around their 10% and 90% points. Its count includes its share of the bonds, so a formally empty shell has one too.", "Energies are from the valence-band top, and states are counted down to −12 eV, or −17 for Cs 5p, La 5d and Se 4p. A shell may have gaps between its marks, so its centre is a mean and needn't be a level. Weight in a distant band can pull a mark far out, and the centre too.", "The shares of the highest filled and the lowest empty state are means over any states that are degenerate with them. Those within 0.3 eV can differ, since a flatter band nearby can outweigh that state.", "The rest of the states lies in shells that aren't named, such as most elements' outer s, or in no orbital, as between the atoms. Most metals' empty p shells aren't projected on, so their neighbours' counts and shares take in part of that weight.", "The empty d shell of Cs isn't projected on, so the other atoms' shares take in part of that weight.", "The d shell of La is wide enough to take in part of the neighbours' states, so its weight in the filled states can be too high.", "The f shell of La is empty in the free atom, so its count is mixed in from other states, and its weight in the filled states depends much on the projection.", "r²SCAN puts the empty f levels of La too low, so their share of the lowest empty states can be too high.", "These states are calculated without spin–orbit coupling, which would split Cs 5p and Se 4p.", "The remaining notes are on the crystal's structure and ground state.", "r²SCAN+rVV10 puts Cu's and Ag's filled d levels too high, so such a compound's gap is typically 0.6 to 1.1 eV too narrow, and can close."], "structure": {"cell": {"a": 4.308, "b": 15.065, "c": 14.751}, "sites": [["Cs", "4c", 0, 0.104, 0.25], ["La", "8f", 0, 0.3652, 0.0601], ["Cu", "4c", 0, 0.834, 0.25], ["Se", "4a", 0, 0, 0], ["Se", "4c", 0, 0.4201, 0.25], ["Se", "8f", 0, 0.2599, 0.6133]], "relaxed_in": "r²SCAN+rVV10", "starting_structure": "a measured one from the Crystallography Open Database"}, "values": {"filled_shells": {"Cs 5p": {"electrons_per_atom": 6.0, "centre_eV": -8.12, "lower_mark_eV": -8.3, "upper_mark_eV": -7.7}, "La 5d": {"electrons_per_atom": 1.8, "centre_eV": null, "lower_mark_eV": null, "upper_mark_eV": -1.2}, "La 4f": {"electrons_per_atom": 0.2, "centre_eV": -1.47, "lower_mark_eV": -3.0, "upper_mark_eV": -0.3}, "Cu 3d": {"electrons_per_atom": 9.8, "centre_eV": -1.51, "lower_mark_eV": -2.9, "upper_mark_eV": -0.4}, "Se 4p": {"electrons_per_atom": 4.8, "centre_eV": -2.33, "lower_mark_eV": -3.7, "upper_mark_eV": -0.8}}, "shares_within_0.3_eV_of_the_valence_band_top_percent": {"Se 4p": 46, "Cu 3d": 44, "La 4f": 3, "La 5d": 3, "the rest": 3}, "shares_within_0.3_eV_of_the_conduction_band_bottom_percent": {"La 5d": 75, "Se 4p": 8, "La 4f": 8, "Cu 3d": 1, "the rest": 8}, "shares_of_the_highest_filled_state_percent": {"Se 4p": 51, "Cu 3d": 39, "La 4f": 4, "La 5d": 1, "the rest": 4}, "shares_of_the_lowest_empty_state_percent": {"La 5d": 77, "Se 4p": 8, "La 4f": 4, "Cu 3d": 2, "the rest": 10}}, "ground_state": {"method": "r²SCAN+rVV10", "program": "our DFT code", "energy_above_hull_meV_per_atom": 0, "magnetic_order": "none"}, "notes_on_the_results": {"notes": ["Part of La 5d lies far down, among the s bands, which pull its lower mark down to −11.2 eV, and can pull its centre too, which comes out at −3.29 eV, so neither is given as a value.", "The highest energy at which Cs 5p holds most of the states is −7.89 eV, and the next band begins 3.35 eV above that."]}, "run_times": {"this_property": ["Our DFT code, r²SCAN+rVV10 single point with density of states (16 atoms, 108 k-points, 784-point k-mesh for the density of states): 1.7 min on 16 vCPUs (AMD EPYC)."]}}